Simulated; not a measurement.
{"formula": "Ga2Al5", "space_group": "C2/c", "property": "orbital make-up of the electronic states", "method": {"name": "r²SCAN, with Löwdin's projections of the states", "program": "our DFT code", "known_error": "In our tests on 61 crystals, our DFT code and VASP agreed within 0.05 eV on a centre and 1 point on a share nine times in ten, but another choice of orbitals often changes a share by 10 to 60% of itself, and typically moves a centre by 0.1 eV, or by 0.3 for an early metal's d and 0.7 for a metal's p."}, "notes": ["Our DFT code projects the states on free atoms' orbitals, made orthogonal by Löwdin's method, and our own script averages over energy, so counts and shares are approximate.", "A shell's centre is the mean energy of the middle 80% of its filled states, over all its element's atoms, and its marks are the means around their 10% and 90% points. Its count includes its share of the bonds, so a formally empty shell has one too.", "Energies are from the Fermi level, and states are counted down to −17 eV. A shell may have gaps between its marks, so its centre is a mean and needn't be a level. Weight in a distant band can pull a mark far out, and the centre too.", "Densities of states are of both spins, and are converged to about 5%, except beside narrow peaks and in dips. Those at the Fermi level are averaged over about 0.1 eV, so beside a steep edge they take in its tail.", "The rest of the states lies in shells that aren't named, such as most elements' outer s, or in no orbital, as between the atoms."], "structure": {"cell": {"a": 14.971, "b": 4.914, "c": 6.303, "beta": 90.18}, "sites": [["Ga", "8f", 0.0726, 0.1289, 0.1103], ["Al", "4e", 0, 0.6287, 0.25], ["Al", "8f", 0.1449, 0.3817, 0.4642], ["Al", "8f", 0.2129, 0.1183, 0.8221]], "relaxed_in": "r²SCAN", "starting_structure": "a calculated one from the Alexandria database"}, "values": {"filled_shells": {"Ga 4s": {"electrons_per_atom": 1.2, "centre_eV": -5.69, "lower_mark_eV": -10.4, "upper_mark_eV": -1.1}, "Ga 4p": {"electrons_per_atom": 2.0, "centre_eV": -4.41, "lower_mark_eV": -9.2, "upper_mark_eV": -0.9}, "Al 3p": {"electrons_per_atom": 2.0, "centre_eV": -4.56, "lower_mark_eV": -9.4, "upper_mark_eV": -0.8}}, "states_at_the_fermi_level_per_eV_per_atom": 0.38, "mean_states_per_eV_per_atom_in_ranges_from_the_fermi_level": {"−1.5 to 0 eV": 0.35, "−0.3 to 0 eV": 0.36, "0 to 0.3 eV": 0.37, "0 to 1.5 eV": 0.39}, "shares_at_the_fermi_level_percent": {"Al 3p": 46, "Ga 4p": 19, "Ga 4s": 9, "the rest": 26}, "states_at_the_fermi_level_per_eV_per_atom_of_its_element": {"Ga 4s": 0.12, "Ga 4p": 0.25, "Al 3p": 0.25}}, "ground_state": {"method": "r²SCAN", "program": "our DFT code", "energy_above_hull_meV_per_atom": 89, "magnetic_order": "none"}, "notes_on_the_results": {"notes": ["Within 1.5 eV of the Fermi level the density of states, per eV and atom and averaged over about 0.1 eV, is highest (0.40) at +0.90 eV. Within 1.5 eV of the Fermi level it is lowest (0.32) at −1.35 eV."]}, "run_times": {"this_property": ["Our DFT code, r²SCAN single point with density of states (14 atoms, 384 k-points, 2,156-point k-mesh for the density of states): 45 s on 16 vCPUs (AMD EPYC)."]}}